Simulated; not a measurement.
{"formula": "BaSr2WN4", "space_group": "Pbca", "property": "electric field gradients and quadrupole couplings", "method": {"name": "r²SCAN", "program": "dft", "known_error": "In our tests on 74 crystals, 83 quadrupole couplings of various elements lay typically 10% from the measured ones, and within 25% four times in five, though small ones can be far off."}, "notes": ["The gradients are for atoms at rest. Vzz is the tensor's principal value of largest size. A coupling is the size of eQVzz/h, for the isotope's tabulated quadrupole moment Q (Stone, IAEA, INDC(NDS)-0833, 2021). A site's number counts its element's sites in the structure's order.", "Spin–orbit coupling is left out, which can move the gradients at and beside W. In our tests it moved some heavy elements' by next to nothing, and Bi's in Bi₂Se₃ by over half.", "We haven't compared a gradient at W with measurement, so the known error doesn't cover it.", "The remaining notes are on the crystal's structure and ground state.", "The gap in r²SCAN is typically 20 to 30% too narrow, by our tests."], "caution": "Some of these results are doubtful; see the notes after them.", "values": {"sites": {"Ba": {"Vzz_1e21_V_per_m2": 7.89, "asymmetry": 0.78, "isotope": "137Ba", "quadrupole_coupling_size_MHz": 45.0, "highest_NQR_line_MHz": 24.7}, "Sr1": {"Vzz_1e21_V_per_m2": 5.92, "asymmetry": 0.8, "isotope": "87Sr", "quadrupole_coupling_size_MHz": 43.6, "highest_NQR_line_MHz": 6.88}, "Sr2": {"Vzz_1e21_V_per_m2": -6.63, "asymmetry": 0.9, "isotope": "87Sr", "quadrupole_coupling_size_MHz": 48.9, "highest_NQR_line_MHz": 7.59}, "W": {"Vzz_1e21_V_per_m2": -4.82, "asymmetry": 0.63}, "N1": {"Vzz_1e21_V_per_m2": 1.54, "asymmetry": 0.9, "Vzz_axis": "at 82° to its shortest bond (to W)", "isotope": "14N", "quadrupole_coupling_size_MHz": 0.763, "highest_NQR_line_MHz": 0.744}, "N2": {"Vzz_1e21_V_per_m2": -2.33, "asymmetry": 0.4, "Vzz_axis": "towards a neighbouring W", "isotope": "14N", "quadrupole_coupling_size_MHz": 1.15, "highest_NQR_line_MHz": 0.981}, "N3": {"Vzz_1e21_V_per_m2": -2.32, "asymmetry": 0.53, "Vzz_axis": "towards a neighbouring W", "isotope": "14N", "quadrupole_coupling_size_MHz": 1.15, "highest_NQR_line_MHz": 1.01}, "N4": {"Vzz_1e21_V_per_m2": -2.45, "asymmetry": 0.66, "Vzz_axis": "towards a neighbouring W", "isotope": "14N", "quadrupole_coupling_size_MHz": 1.21, "highest_NQR_line_MHz": 1.11}}}, "structure": {"cell": {"a": 9.815, "b": 11.852, "c": 10.607}, "sites": [["Ba", "8c", 0.1871, 0.1189, 0.2277], ["Sr", "8c", 0.032, 0.1035, 0.6243], ["Sr", "8c", 0.1278, 0.6403, 0.5329], ["W", "8c", 0.196, 0.112, 0.9013], ["N", "8c", 0.063, 0.0103, 0.8453], ["N", "8c", 0.1155, 0.2272, 0.9961], ["N", "8c", 0.1848, 0.5321, 0.0062], ["N", "8c", 0.2082, 0.6705, 0.7635]], "relaxed_in": "r²SCAN", "starting_structure": "a guess, made by putting other elements into another crystal's structure, and relaxing or resizing it with learned potentials"}, "ground_state": {"method": "r²SCAN", "program": "dft", "energy_above_hull_meV_per_atom": 0, "magnetic_order": "none"}, "notes_on_the_results": {"notes": ["By Löwdin's projections, N2's p orbital along the axis of Vzz holds 1.40 electrons, and the two across it 1.39 each on average; N3's p orbital along the axis of Vzz holds 1.40 electrons, and the two across it 1.39 each on average; N4's p orbital along the axis of Vzz holds 1.41 electrons, and the two across it 1.38 each on average. These counts move charge from anions to cations, so they compare only between sites with like neighbours, and to about 0.03 electron. In our tests an imbalance of under 0.2 electron followed the gradient poorly.", "Where the asymmetry is near 1, Vzz's sign and axis say little."]}, "run_times": {"this_property": ["r²SCAN single point with electric field gradients (64 atoms, 36 k-points): 28 s on 16 vCPUs (AMD EPYC).", "r²SCAN single point (64 atoms, 36 k-points): 35 s on 16 vCPUs (AMD EPYC).", "Together these used 17 vCPU-minutes."]}}